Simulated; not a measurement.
{"formula": "CdZnSeS", "space_group": "P3m1", "property": "Seebeck coefficient against doping and temperature", "of": {"carriers": "electrons"}, "method": {"name": "Boltzmann equation at a constant relaxation time, on r²SCAN's bands with spin–orbit coupling", "program": "The DFT code and BoltzTraP2 26.3.1", "known_error": "In our only tests with gaps over 1 eV in r²SCAN, on three oxides and TiCoSb, whose gaps reach 2.2 eV, it fell short of all 14 measured coefficients, typically by a third."}, "notes": ["BoltzTraP2 interpolated the bands from 118 k-points that symmetry leaves distinct, and misses further points near the edges by about 1 meV.", "Each mass is that of one parabolic band with as many electrons and the same conductivity or Seebeck coefficient.", "The values without an axis are for grains of all orientations side by side.", "While one sign of carrier conducts, the coefficient depends on how the relaxation time changes with energy, and not on its length. The second set of values has scattering in proportion to the density of states, which in doped crystals missed measurements by more, nearly always falling short, and sometimes had the wrong sign.", "The highest power factor is sought among the dopings of 10¹⁷ to 10²¹ per cm³ that give the coefficient the carriers' own sign, and leave the Fermi level within 0.5 eV of the gap.", "Doping only moves the Fermi level in the static crystal's bands, which is crude at 10²¹ per cm³. Phonon drag and polarons are left out, and whether the crystal can be so doped or so heated isn't calculated.", "The remaining notes are on the crystal's structure and ground state.", "The gap in r²SCAN is typically 20 to 30% too narrow, by our tests."], "caution": "Some of these results are doubtful; see the notes after them.", "structure": {"cell": {"a": 4.074, "c": 6.691}, "sites": [["Cd", "1a", 0, 0, 0], ["Zn", "1b", "1/3", "2/3", 0.4852], ["Se", "1a", 0, 0, 0.6043], ["S", "1b", "1/3", "2/3", 0.1374]], "relaxed_in": "r²SCAN", "starting_structure": "a calculated one from the Open Quantum Materials Database"}, "values": {"net_doping_per_cm3": [1e+18, 1e+19, 1e+20, 1e+21], "seebeck_coefficient_microvolt_per_K": {"300 K": [-248, -90, -24, null], "600 K": [-338, -157, -48, null], "900 K": [-394, -206, -72, null]}, "seebeck_coefficient_with_scattering_by_density_of_states_microvolt_per_K": {"300 K": [-198, -56, -7, null], "600 K": [-283, -108, -16, null], "900 K": [-334, -149, -27, null]}, "seebeck_coefficient_by_axis_microvolt_per_K": {"a": {"300 K": [-247, -90, -24, null], "600 K": [-337, -157, -48, null], "900 K": [-393, -205, -71, null]}, "c": {"300 K": [-248, -91, -25, null], "600 K": [-339, -158, -50, null], "900 K": [-395, -208, -73, null]}}, "conductivity_over_relaxation_time_1e18_per_ohm_m_s": {"300 K": [0.19, 1.7, 13, null], "600 K": [0.17, 1.6, 12, null], "900 K": [0.16, 1.6, 12, null]}, "conductivity_over_relaxation_time_by_axis_1e18_per_ohm_m_s": {"a": {"300 K": [0.18, 1.7, 12, null], "600 K": [0.17, 1.6, 12, null], "900 K": [0.15, 1.5, 12, null]}, "c": {"300 K": [0.2, 1.9, 14, null], "600 K": [0.19, 1.8, 14, null], "900 K": [0.17, 1.7, 13, null]}}, "undoped_seebeck_coefficient_microvolt_per_K": {"900 K": -704}, "undoped_seebeck_coefficient_with_scattering_by_density_of_states_microvolt_per_K": {"900 K": -908}, "undoped_seebeck_coefficient_by_axis_microvolt_per_K": {"a": {"900 K": -661}, "c": {"900 K": -785}}, "undoped_conductivity_over_relaxation_time_1e18_per_ohm_m_s": {"900 K": 0.0002}, "undoped_conductivity_over_relaxation_time_by_axis_1e18_per_ohm_m_s": {"a": {"900 K": 0.0002}, "c": {"900 K": 0.00021}}, "undoped_carriers_of_each_sign_per_cm3": {"900 K": 1100000000000000.0}, "fermi_level_above_the_conduction_band_bottom_eV": {"300 K": [0.0, 0.11, 0.44, null], "600 K": [-0.07, 0.08, 0.43, null], "900 K": [-0.16, 0.05, 0.41, null]}, "conductivity_mass_in_electron_masses": {"300 K": [0.15, 0.16, 0.22, null], "600 K": [0.16, 0.17, 0.23, null], "900 K": [0.17, 0.18, 0.23, null]}, "seebeck_mass_in_electron_masses": {"300 K": [0.14, 0.15, 0.17, null], "600 K": [0.15, 0.15, 0.18, null], "900 K": [0.15, 0.16, 0.18, null]}, "highest_power_factor_over_relaxation_time_1e10_W_per_m_K2_s": {"300 K": 1.5, "600 K": 4.1, "900 K": 7.4}, "doping_at_that_power_factor_per_cm3": {"300 K": 5e+18, "600 K": 1e+19, "900 K": 3e+19}, "seebeck_coefficient_at_that_power_factor_microvolt_per_K": {"300 K": -134, "600 K": -135, "900 K": -137}, "gap_of_these_bands_eV": 1.62}, "ground_state": {"method": "r²SCAN", "program": "dft", "energy_above_hull_meV_per_atom": 41, "magnetic_order": "none"}, "notes_on_the_results": {"notes": ["The bands have a gap of 1.62 eV, against a gap of 1.70 eV without spin–orbit coupling.", "Within 0.3 eV of their bottom, the conduction bands have minima at Γ (one valley).", "The undoped values hang on the gap, and the coefficient above all on the assumption that electrons and holes have the same relaxation time. At 900 K they hold only for a perfect crystal, since a real one's defects can outnumber so few carriers. At 900 K the coefficient can be tens of μV/K off, since the sums count no state over 18 kT from the Fermi level. At 300 and 600 K the gap is too wide for the sums to give them.", "A null Seebeck coefficient at one doping is where the Fermi level would lie over 0.5 eV beyond the gap, which wasn't calculated."]}, "run_times": {"this_property": ["r²SCAN+SOC single point with band energies, 4 runs (4 atoms, 144 k-points): from 17 s (bands at 18 k-points) to 28 s (bands at 59 k-points) on 4 vCPUs (Intel Xeon), summing to 99 s.", "BoltzTraP2, band interpolation and Boltzmann transport (4 atoms, 12 bands, 118 irreducible k-points): 25 s on 4 vCPUs (AMD EPYC).", "BoltzTraP2, band interpolation and search for valleys (4 atoms, 12 bands, 118 irreducible k-points): 26 s on 4 vCPUs (AMD EPYC).", "Together these used 10 vCPU-minutes."]}}